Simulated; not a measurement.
{"material": "Imma BaAg₂(011) on Pm-3m PrB₆(111)", "family": "joints between two conductors", "design": {"substrate": "PrB6", "film": "BaAg2", "fit": 1}, "method": "One abrupt interface between two stoichiometric slabs in vacuum, at 0 K, with the film strained to the substrate. Indices are on the axes of each space group's standard setting. Each crystal was relaxed beforehand in r²SCAN+rVV10 in VASP. The learned potential PET-MAD ranked its faces and endings, and with D3 chose the arrangement, and but for magnetic metals and some other magnets set the film's thinning and inner displacements and each slab's far face, which DFT holds as they are. r²SCAN+rVV10 in our DFT code (PAW, 480 eV, dipole correction) relaxed up to 6 Å on each side of the interface, and the same atoms of each slab alone, for up to three pairs of endings. The values are those of the pair with the highest work of separation less the cost of its two cuts, which is the potential's less what the bare slabs gain in DFT.", "check_against_measurements": {"summary": "The works were compared with published values for 30 pairs. The 6 pairs of solid elements, whose values rest on estimated surface energies, were 0.27 J/m² off (root mean square), but the 24 of a metal on a carbide, nitride or boride, mostly measured as liquid drops and then raised by 28% (the median by which the solid metals' calculated surface energies exceed their liquids' measured surface tensions), were 1.3 J/m² too high on average, and their differences hardly beat predicting none (1.15 against 1.26 J/m²). The work functions of 41 faces, nearly all of elements, were 0.31 eV off, and 0.11 eV too low on average. Works between other compounds, and the distance, are unchecked. About a fifth of the library was added after this comparison: most of its magnets, ordered alloys and semimetals, every crystal of over 24 atoms, and those with Pr, Nd or a noble gas.", "properties": {"work of separation": {"bar": "missed, with an error in a change of 1.18 J/m², against a bar of 0.45 and 1.44 for predicting no change", "least_change_taken_as_resolved": "1.45 J/m²"}, "contact potential": {"bar": "missed, with an error in a change of 0.41 eV, against a bar of 0.30 and 0.82 for predicting no change", "least_change_taken_as_resolved": "0.45 eV"}}}, "warnings": ["The 4f electrons of Pr are held in the core, as for a trivalent atom, by pslibrary's PAW files with an added f projector that was set by agreement with VASP.", "Nothing tests how far the two crystals would react in time, or whether this interface could be grown. Other faces, endings or oxygen contents can give very different values."], "caution": "Some of these results are doubtful; see the notes after them.", "substrate": {"formula": "PrB6", "space_group": "Pm-3m", "lattice_lengths_A": [4.135, 4.135, 4.135], "face": "(111)", "cells_in_the_ending": 1, "outer_planes_before_relaxing": "B₃, Pr at 0.5 Å, B₃ at 1.0 Å, B₃ at 2.4 Å", "on_the_relaxed_bare_face": "each element's outermost atom lies at a depth of 0.0 Å for B and 0.5 Å for Pr", "bare_work_function_eV": 4.02}, "film": {"formula": "BaAg2", "space_group": "Imma", "lattice_lengths_A": [4.95, 7.989, 8.359], "face": "(011)", "cells_in_the_ending": 1, "outer_planes_before_relaxing": "BaAg, Ag at 1.1 Å, Ag at 2.3 Å", "on_the_relaxed_bare_face": "each element's outermost atom lies at a depth of 0.0 Å for Ba and 0.4 Å for Ag", "note": "The lattice lengths are the unstrained crystal's, and the bare levels the strained film's.", "bare_work_function_eV": 2.3}, "fit": "4 cells of BaAg₂(011) on 4 of PrB₆(111), with [100] along [1-21], in 118.5 Å² and 188 atoms; the film is strained by +2.3% and +1.1% in the plane and −1.7% along its normal", "values": {"work_of_separation_J_per_m2": 1.18, "shortest_distance_across_A": 2.36, "contact_potential_eV": -1.73}, "standard_errors": {}, "definitions": {"work_of_separation_J_per_m2": "The energy to part the interface into two relaxed slabs, with the film still strained.", "shortest_distance_across_A": "The shortest distance between an atom of the substrate and one of the film.", "contact_potential_eV": "The film's work function less the substrate's, on the bare faces that join."}, "search": ["the learned potential PET-MAD, with D3's dispersion, relaxed 32 placings, and has a work of separation of 1.15 J/m² for this one", "PrB₆ ends, before relaxing and in one cell of its face, in B₃, Pr at 0.5 Å, B₃ at 1.0 Å, B₃ at 2.4 Å", "BaAg₂ ends, before relaxing and in one cell of its face, in BaAg, Ag at 1.1 Å, Ag at 2.3 Å", "the potential has no spin, and was given La in place of Pr"], "other_endings": [], "bonding": "shortest distance across 2.36 Å (Ag–B, the film's atom first); contacts within 1.17 times their covalent radii and 0.7 Å of both atoms' shortest: Ag–B 9.3 per nm² at 2.36–2.67 Å, Ba–B 13.5 per nm² at 2.95–3.26 Å, Ag–Pr 3.4 per nm² at 3.22–4.02 Å", "structure": {"cell_A": [[0.0, 10.129, 0.0], [-11.696, 0.0, 0.0], [0.0, 0.0, 35.84]], "symbols": "B B B Pr B B B B B B Pr B B B B B B Pr B B B B B B Pr B B B B B B Pr B B B B B B Pr B B B B B B Pr B B B B B B Pr B B B B B B Pr B B B B B B Pr B B B B B B Pr B B B B B B Pr B B B B B B Pr B B B B B B Pr B B B B B B Pr B B B B B B Pr B B B B B B Pr B B B B B B Pr B B B B B B Pr B B B B B B Pr B B B Ba Ag Ag Ag Ag Ba Ba Ag Ag Ag Ag Ba Ba Ag Ag Ag Ag Ba Ba Ag Ag Ag Ag Ba Ba Ag Ag Ag Ag Ba Ba Ag Ag Ag Ag Ba Ba Ag Ag Ag Ag Ba Ba Ag Ag Ag Ag Ba", "substrate_atoms": 140, "positions_from_the_learned_potential_A": [[-0.81, 0.46, 7.12], [-2.92, 4.14, 7.12], [-5.04, 0.46, 7.12], [-5.86, 3.38, 7.53], [-2.06, 1.19, 7.86], [-2.92, 2.68, 7.85], [-3.78, 1.19, 7.86], [-3.79, 2.19, 9.34], [-2.92, 0.69, 9.34], [-2.06, 2.19, 9.34], [-5.85, 10.12, 9.89], [-4.97, 2.87, 10.31], [-5.85, 4.39, 10.31], [-6.73, 2.87, 10.31], [-6.72, 3.88, 11.75], [-5.85, 2.37, 11.75], [-4.97, 3.88, 11.75], [-2.92, 1.69, 12.27], [-7.9, 4.56, 12.74], [-5.85, 1.01, 12.74], [-3.8, 4.56, 12.75], [-0.88, 0.52, 14.17], [-2.93, 4.06, 14.19], [-4.97, 0.51, 14.17], [-5.84, 3.37, 14.7], [-2.06, 1.21, 15.14], [-2.93, 2.71, 15.17], [-3.8, 1.2, 15.14], [-3.8, 2.19, 16.62], [-2.93, 0.68, 16.58], [-2.07, 2.18, 16.64], [-5.93, 0.04, 17.0], [-5.04, 2.9, 17.43], [-5.86, 4.33, 17.43], [-6.7, 2.91, 17.43], [-3.73, 5.53, 7.12], [-5.84, 9.2, 7.12], [-7.96, 5.53, 7.12], [-8.78, 8.44, 7.53], [-4.99, 6.26, 7.86], [-5.85, 7.74, 7.85], [-6.71, 6.26, 7.86], [-6.72, 7.26, 9.34], [-5.85, 5.75, 9.34], [-4.98, 7.25, 9.34], [-8.77, 5.06, 9.89], [-7.89, 7.94, 10.31], [-8.77, 9.46, 10.31], [-9.65, 7.94, 10.31], [-9.65, 8.95, 11.75], [-8.77, 7.43, 11.75], [-7.9, 8.95, 11.75], [-5.85, 6.75, 12.27], [-10.83, 9.62, 12.74], [-8.78, 6.08, 12.74], [-6.72, 9.63, 12.74], [-3.81, 5.57, 14.19], [-5.84, 9.12, 14.18], [-7.9, 5.57, 14.18], [-8.77, 8.44, 14.67], [-4.98, 6.25, 15.15], [-5.85, 7.76, 15.15], [-6.72, 6.25, 15.15], [-6.72, 7.26, 16.61], [-5.85, 5.76, 16.62], [-4.98, 7.25, 16.61], [-8.73, 5.08, 16.93], [-7.96, 7.97, 17.41], [-8.8, 9.4, 17.41], [-9.59, 7.96, 17.38], [-6.65, 0.46, 7.12], [-8.77, 4.14, 7.12], [-10.89, 0.46, 7.12], [-0.01, 3.38, 7.53], [-7.91, 1.19, 7.86], [-8.77, 2.68, 7.85], [-9.63, 1.19, 7.86], [-9.64, 2.19, 9.34], [-8.77, 0.69, 9.34], [-7.91, 2.19, 9.34], [-11.69, 10.12, 9.89], [-10.82, 2.87, 10.31], [-0.0, 4.39, 10.31], [-0.88, 2.87, 10.31], [-0.87, 3.88, 11.75], [-11.7, 2.37, 11.75], [-10.82, 3.88, 11.75], [-8.77, 1.69, 12.27], [-2.05, 4.56, 12.75], [-0.0, 1.01, 12.74], [-9.65, 4.56, 12.74], [-6.72, 0.51, 14.18], [-8.77, 4.05, 14.17], [-10.82, 0.5, 14.16], [-0.01, 3.37, 14.66], [-7.9, 1.19, 15.14], [-8.77, 2.69, 15.13], [-9.64, 1.18, 15.12], [-9.66, 2.2, 16.56], [-8.79, 0.7, 16.61], [-7.93, 2.2, 16.62], [-0.01, 10.1, 16.94], [-10.9, 2.91, 17.33], [-0.0, 4.31, 17.43], [-0.83, 2.89, 17.47], [-9.58, 5.53, 7.12], [-11.69, 9.2, 7.12], [-2.12, 5.53, 7.12], [-2.93, 8.44, 7.53], [-10.84, 6.26, 7.86], [-11.7, 7.74, 7.85], [-0.86, 6.26, 7.86], [-0.87, 7.26, 9.34], [-0.0, 5.75, 9.34], [-10.83, 7.25, 9.34], [-2.92, 5.06, 9.89], [-2.05, 7.94, 10.31], [-2.93, 9.46, 10.31], [-3.8, 7.94, 10.31], [-3.8, 8.95, 11.75], [-2.92, 7.43, 11.75], [-2.05, 8.95, 11.75], [-11.7, 6.75, 12.27], [-4.97, 9.63, 12.74], [-2.93, 6.08, 12.75], [-0.88, 9.62, 12.74], [-9.66, 5.57, 14.17], [-0.01, 9.11, 14.17], [-2.06, 5.57, 14.19], [-2.92, 8.42, 14.67], [-10.84, 6.24, 15.15], [-0.01, 7.75, 15.15], [-0.88, 6.24, 15.17], [-0.86, 7.25, 16.64], [-11.69, 5.74, 16.63], [-10.83, 7.24, 16.61], [-2.9, 5.05, 17.08], [-2.09, 7.97, 17.46], [-2.94, 9.37, 17.33], [-3.75, 7.97, 17.41], [-2.02, 2.25, 28.72], [-5.55, 2.25, 28.31], [-4.46, 9.84, 27.7], [-1.89, 9.85, 26.42], [-0.86, 2.25, 25.46], [-4.33, 2.25, 25.33], [-1.76, 9.84, 22.97], [-5.11, 9.85, 22.95], [-4.54, 2.36, 22.01], [-0.67, 3.39, 20.26], [-0.26, 9.82, 20.05], [-3.06, 1.34, 19.45], [-7.87, 4.78, 28.72], [-11.4, 4.78, 28.31], [-10.31, 2.25, 27.7], [-7.74, 2.25, 26.42], [-6.7, 4.78, 25.46], [-10.18, 4.78, 25.33], [-7.66, 2.23, 23.04], [-11.17, 2.12, 22.78], [-10.34, 4.65, 22.02], [-7.92, 4.86, 20.76], [-5.89, 3.31, 19.72], [-9.26, 1.99, 19.55], [-2.02, 7.31, 28.72], [-5.55, 7.31, 28.31], [-4.46, 4.78, 27.7], [-1.89, 4.78, 26.42], [-0.86, 7.32, 25.46], [-4.33, 7.31, 25.33], [-1.84, 4.79, 23.1], [-5.42, 4.93, 22.61], [-3.99, 7.38, 22.04], [-2.54, 7.94, 19.78], [-3.41, 4.79, 20.38], [-5.82, 6.94, 19.45], [-7.87, 9.84, 28.72], [-11.4, 9.84, 28.31], [-10.31, 7.31, 27.7], [-7.74, 7.32, 26.42], [-6.7, 9.85, 25.46], [-10.18, 9.84, 25.33], [-7.63, 7.48, 22.95], [-11.02, 7.27, 23.04], [-10.0, 9.72, 21.96], [-6.25, 0.39, 20.48], [-8.5, 8.96, 19.74], [-11.31, 6.6, 19.57]], "relaxed_positions_A": [[-0.81, 0.46, 7.12], [-2.92, 4.14, 7.12], [-5.04, 0.46, 7.12], [-5.86, 3.38, 7.53], [-2.06, 1.19, 7.86], [-2.92, 2.68, 7.85], [-3.78, 1.19, 7.86], [-3.79, 2.19, 9.34], [-2.92, 0.69, 9.34], [-2.06, 2.19, 9.34], [-5.85, 10.12, 9.89], [-4.97, 2.87, 10.31], [-5.85, 4.39, 10.31], [-6.73, 2.87, 10.31], [-6.72, 3.88, 11.75], [-5.85, 2.37, 11.75], [-4.97, 3.88, 11.75], [-2.92, 1.69, 12.27], [-7.89, 4.56, 12.73], [-5.85, 1.02, 12.73], [-3.8, 4.56, 12.73], [-0.88, 0.5, 14.16], [-2.92, 4.05, 14.17], [-4.97, 0.51, 14.16], [-5.84, 3.38, 14.73], [-2.05, 1.18, 15.13], [-2.92, 2.7, 15.13], [-3.81, 1.19, 15.12], [-3.81, 2.19, 16.58], [-2.94, 0.67, 16.57], [-2.05, 2.19, 16.59], [-5.91, 0.06, 16.95], [-5.04, 2.89, 17.42], [-5.85, 4.34, 17.44], [-6.7, 2.91, 17.44], [-3.73, 5.53, 7.12], [-5.84, 9.2, 7.12], [-7.96, 5.53, 7.12], [-8.78, 8.44, 7.53], [-4.99, 6.26, 7.86], [-5.85, 7.74, 7.85], [-6.71, 6.26, 7.86], [-6.72, 7.26, 9.34], [-5.85, 5.75, 9.34], [-4.98, 7.25, 9.34], [-8.77, 5.06, 9.89], [-7.89, 7.94, 10.31], [-8.77, 9.46, 10.31], [-9.65, 7.94, 10.31], [-9.65, 8.95, 11.75], [-8.77, 7.43, 11.75], [-7.9, 8.95, 11.75], [-5.85, 6.75, 12.27], [-10.82, 9.62, 12.73], [-8.77, 6.09, 12.73], [-6.73, 9.62, 12.73], [-3.8, 5.57, 14.17], [-5.85, 9.11, 14.16], [-7.89, 5.58, 14.16], [-8.77, 8.45, 14.73], [-4.97, 6.25, 15.14], [-5.85, 7.77, 15.13], [-6.72, 6.25, 15.13], [-6.73, 7.27, 16.58], [-5.85, 5.74, 16.59], [-4.97, 7.26, 16.58], [-8.74, 5.09, 16.92], [-7.94, 7.97, 17.45], [-8.8, 9.41, 17.42], [-9.59, 7.96, 17.43], [-6.65, 0.46, 7.12], [-8.77, 4.14, 7.12], [-10.89, 0.46, 7.12], [-0.01, 3.38, 7.53], [-7.91, 1.19, 7.86], [-8.77, 2.68, 7.85], [-9.63, 1.19, 7.86], [-9.64, 2.19, 9.34], [-8.77, 0.69, 9.34], [-7.91, 2.19, 9.34], [-11.69, 10.12, 9.89], [-10.82, 2.87, 10.31], [-0.0, 4.39, 10.31], [-0.88, 2.87, 10.31], [-0.87, 3.88, 11.75], [-11.7, 2.37, 11.75], [-10.82, 3.88, 11.75], [-8.77, 1.69, 12.27], [-2.04, 4.56, 12.74], [-0.0, 1.01, 12.73], [-9.65, 4.56, 12.73], [-6.73, 0.51, 14.16], [-8.77, 4.05, 14.15], [-10.82, 0.51, 14.16], [-0.02, 3.38, 14.73], [-7.9, 1.19, 15.13], [-8.77, 2.71, 15.12], [-9.65, 1.19, 15.12], [-9.67, 2.2, 16.56], [-8.79, 0.68, 16.57], [-7.92, 2.21, 16.59], [-0.02, 10.12, 16.94], [-10.89, 2.89, 17.39], [0.01, 4.33, 17.5], [-0.83, 2.88, 17.46], [-9.58, 5.53, 7.12], [-11.69, 9.2, 7.12], [-2.12, 5.53, 7.12], [-2.93, 8.44, 7.53], [-10.84, 6.26, 7.86], [-11.7, 7.74, 7.85], [-0.86, 6.26, 7.86], [-0.87, 7.26, 9.34], [-0.0, 5.75, 9.34], [-10.83, 7.25, 9.34], [-2.92, 5.06, 9.89], [-2.05, 7.94, 10.31], [-2.93, 9.46, 10.31], [-3.8, 7.94, 10.31], [-3.8, 8.95, 11.75], [-2.92, 7.43, 11.75], [-2.05, 8.95, 11.75], [-11.7, 6.75, 12.27], [-4.97, 9.62, 12.73], [-2.92, 6.08, 12.74], [-0.88, 9.62, 12.73], [-9.65, 5.58, 14.16], [-0.0, 9.1, 14.16], [-2.04, 5.57, 14.17], [-2.92, 8.43, 14.73], [-10.81, 6.24, 15.15], [-0.0, 7.76, 15.15], [-0.88, 6.23, 15.16], [-0.87, 7.26, 16.61], [-11.69, 5.73, 16.62], [-10.82, 7.25, 16.6], [-2.9, 5.04, 17.01], [-2.1, 7.95, 17.44], [-2.95, 9.38, 17.4], [-3.75, 7.95, 17.43], [-1.98, 2.02, 28.69], [-5.5, 2.02, 28.28], [-4.41, 9.62, 27.67], [-1.85, 9.62, 26.39], [-0.81, 2.03, 25.43], [-4.29, 2.02, 25.3], [-1.74, 9.6, 22.98], [-5.1, 9.61, 22.9], [-4.6, 2.16, 22.03], [-0.49, 3.49, 19.83], [-0.2, 10.33, 20.15], [-3.04, 1.51, 19.46], [-7.83, 4.55, 28.69], [-11.35, 4.55, 28.28], [-10.26, 2.02, 27.67], [-7.7, 2.03, 26.39], [-6.66, 4.56, 25.43], [-10.14, 4.55, 25.3], [-7.65, 2.02, 23.01], [-11.21, 1.93, 22.45], [-10.37, 4.51, 21.84], [-7.87, 4.76, 20.84], [-5.82, 3.31, 19.7], [-9.06, 1.92, 19.49], [-1.98, 7.09, 28.69], [-5.5, 7.09, 28.28], [-4.41, 4.55, 27.67], [-1.85, 4.56, 26.39], [-0.81, 7.09, 25.43], [-4.29, 7.09, 25.3], [-1.83, 4.45, 23.0], [-5.35, 4.78, 22.47], [-3.82, 7.17, 21.92], [-2.63, 8.35, 19.7], [-3.27, 4.84, 20.22], [-5.77, 6.89, 19.46], [-7.83, 9.62, 28.69], [-11.35, 9.62, 28.28], [-10.26, 7.09, 27.67], [-7.7, 7.09, 26.39], [-6.66, 9.62, 25.43], [-10.14, 9.62, 25.3], [-7.6, 7.28, 22.94], [-11.01, 7.05, 23.05], [-9.96, 9.49, 21.89], [-6.18, 0.28, 20.43], [-8.42, 8.82, 19.68], [-11.45, 6.82, 19.64]], "largest_force_eV_per_A": 0.039}, "notes_on_the_results": {"warnings": ["The joined cell has rearranged, moving an atom of Ba in BaAg₂ by 2.9 Å, and another search could end elsewhere.", "In the joined cell, through much of the slab of BaAg₂, some distances between neighbours have changed by about 0.4 Å beyond any strain, so it may no longer have the structure that is named."]}, "run_times": ["structure search with the learned potential PET-MAD and D3 (188 atoms): 608 s on 16 vCPUs (AMD EPYC).", "r²SCAN+rVV10 relaxation of a slab in our DFT code, 2 runs (140 to 188 atoms): 104 to 611 s each on 16 vCPUs (AMD EPYC).", "r²SCAN+rVV10 single point of a slab in our DFT code, 2 runs (140 to 188 atoms): 110 to 594 s each on 16 vCPUs (AMD EPYC, Intel Xeon).", "r²SCAN+rVV10 relaxation of a slab in our DFT code (48 atoms): 100 s on 16 vCPUs (AMD EPYC).", "r²SCAN+rVV10 single point of a slab in our DFT code (48 atoms): 316 s on 16 vCPUs (AMD EPYC)."]}